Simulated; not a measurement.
{"formula": "SrSnAs", "space_group": "P4/nmm", "property": "plasma frequency and Fermi velocity", "method": {"name": "r²SCAN+rVV10", "program": "The DFT code and BoltzTraP2 26.3.1", "known_error": "In our tests on 28 metals, its plasma frequencies missed the measured ones by 13% in the median and were mostly too high, most of all in the magnets Fe and FeSn, at 1.7 and 2.6 times the measured."}, "notes": ["BoltzTraP2 interpolated the bands from 288 irreducible k-points. The sums over the Fermi surface are at 300 K, without spin–orbit coupling. The plasma frequency is Drude's, unscreened. All electrons are taken to have one mean free path λ, which isn't calculated. Correlations that make electrons heavier are left out."], "values": {"plasma_frequency_eV": 4.04, "rms_fermi_velocity_1e5_m_per_s": 8.0, "resistivity_times_mean_free_path_1e-16_ohm_m2": 27.1, "lowest_plasma_frequency_eV": 1.97, "highest_plasma_frequency_eV": 4.75, "resistivity_times_mean_free_path_along_best_axis_1e-16_ohm_m2": 20.7, "resistivity_times_mean_free_path_along_worst_axis_1e-16_ohm_m2": 69.3}, "structure": {"origin_choice": 2, "cell": {"a": 4.428, "c": 9.109}, "sites": [["Sr", "2c", 0.25, 0.25, 0.1707], ["Sn", "2c", 0.25, 0.25, 0.5484], ["As", "2c", 0.25, 0.25, 0.8283]], "relaxed_in": "r²SCAN+rVV10", "starting_structure": "a calculated one, made by putting other elements into a structure from the Materials Project or the Crystallography Open Database and relaxing it with the learned potential PET-OMat"}, "ground_state": {"method": "r²SCAN+rVV10", "program": "dft", "energy_above_hull_meV_per_atom": 0, "magnetic_order": "none"}, "notes_on_the_results": {"notes": ["The plasma frequency is 4.75 eV in the ab plane and 1.97 along c, with a root mean square of 4.04. On their own k-mesh, these sums have 0.29 states per eV and atom at the Fermi level.", "The resistivity times λ is 20.7 × 10⁻¹⁶ Ω m² in the ab plane and 69.3 along c, with a harmonic mean of 27.1."]}, "run_times": {"this_property": ["r²SCAN+rVV10 single point with band energies (6 atoms, 294 k-points, bands at 56 k-points): 16 s on 4 vCPUs (AMD EPYC).", "r²SCAN+rVV10 single point with band energies, 4 runs (6 atoms, 294 k-points): from 7 s (bands at 126 k-points) to 23 s (bands at 320 k-points) on 16 vCPUs (AMD EPYC), summing to 48 s.", "BoltzTraP2, band interpolation and Boltzmann transport, 3 runs (6 atoms, 4 bands): from 5 s (56 irreducible k-points) to 5 s (288 irreducible k-points) on 4 vCPUs (AMD EPYC), summing to 15 s.", "Together these used 15 vCPU-minutes."]}}